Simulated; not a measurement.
{"formula": "Hf6MnIr5", "space_group": "Immm", "property": "magnetic ground state among collinear orders", "method": {"name": "r²SCAN", "program": "dft", "known_error": "On metals of V to Ni other than oxides and halides in our tests, it told rightly whether a magnet has a net moment or is an antiferromagnet in 82 of 96, made strong magnets' net moments 14% too large on average, and gave moments to 13 of 22 that have no magnetic order. Its competing phases and elements may have used any of our builds. Put on one zero, their energies agreed within 0.13 meV per atom in nine of ten, but about one magnetic run in fifty ended in another state."}, "notes": ["The values leave out spin–orbit coupling."], "values": {"magnetic_order": "none", "kind_of_order_is_decided_in_this_method": true, "net_moment_μB_per_formula_unit": 0.0}, "structure": {"cell": {"a": 4.596, "b": 6.392, "c": 14.056}, "sites": [["Hf", "4g", 0, 0.2502, 0], ["Hf", "8l", 0, 0.2477, 0.337], ["Mn", "2b", 0, 0.5, 0.5], ["Ir", "2c", 0.5, 0.5, 0], ["Ir", "4i", 0, 0, 0.1583], ["Ir", "4j", 0.5, 0, 0.318]], "relaxed_in": "r²SCAN", "starting_structure": "a calculated one from the Alexandria database"}, "ground_state": {"method": "r²SCAN", "program": "dft", "energy_above_hull_meV_per_atom": 85}, "notes_on_the_results": {"notes": ["This is the lowest state found from six collinear starts. With the two compared states relaxed and with the full k-points, this state lies 27 meV per Mn below parallel spins."]}}